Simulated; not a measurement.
{"formula": "NdPO4", "space_group": "P2_1/c", "property": "the electronic and static permittivities, Born charges and optical vibrations at Γ", "method": {"name": "the dielectric response, starting from the crystal as relaxed in revPBE", "program": "our DFT code", "run_in": "revPBE", "as_run": ["Our DFT code calculated the response to a field and the vibrations at Γ by perturbation theory in revPBE, for the relaxed crystal."], "by_quantity": ["birefringence: revPBE, of the electrons alone, at long wavelengths; in size", "refractive index: revPBE, of the electrons alone, at long wavelengths"], "in_general": "Perturbation theory gives the electronic permittivity and, except in most magnets, the Born charges. Where it can't take the ground state's functional, another stands in. Harmonic vibrations give the ions' part. Against measurements, r²SCAN's electronic permittivity was typically 5% off (HSE06's 2%), at worst 31% high or 66% low, and the top frequency 3%. Across 120 crystals, r²SCAN's static permittivity was typically 4% off below 20, and 21% above. Our DFT code gives the electrons' response and force constants. A repeat uses VASP. Our own scripts take slopes where runs give only forces or Berry phases, impose symmetry and sum rules, find the modes, and apply Gonze and Lee's formulas.", "caveats": ["Our PAW files hold the 4f electrons of Nd in the core, as those of a trivalent ion, so its 4f moments and levels are left out unless a method treats that shell by name."]}, "notes": ["Our DFT code calculated the response to a field and the vibrations at Γ by perturbation theory in revPBE, for the relaxed crystal."], "structure": {"cell": {"a": 6.49, "b": 7.112, "c": 8.273, "beta": 125.41}, "sites": [["Nd", "4e", 0.1916, 0.1564, 0.2877], ["P", "4e", 0.3069, 0.6596, 0.1975], ["O", "4e", 0.1173, 0.6707, 0.6193], ["O", "4e", 0.1858, 0.5041, 0.2501], ["O", "4e", 0.34, 0.5992, 0.0324], ["O", "4e", 0.4186, 0.209, 0.1264]], "relaxed_in": "revPBE", "starting_structure": "a measured one from the Crystallography Open Database"}, "values": {"electronic_permittivity": 3.46, "static_permittivity": 13.0, "refractive_index": 1.86, "birefringence": 0.09, "lowest_optical_vibration_at_Γ_in_cm⁻¹": 79, "highest_vibration_at_Γ_without_the_longitudinal_shift_in_cm⁻¹": 1036, "highest_vibration_at_Γ_with_the_longitudinal_shift_in_cm⁻¹": 1111}, "notes_on_the_results": {"notes": ["Electronic permittivity ε∞, with the ions held: 3.36 along b, and from 3.34 to 3.68 in the plane of a and c, with a mean of 3.46. Well below the gap and above the vibrations, the mean gives a refractive index of 1.860, and the birefringence is 0.090.", "Born charges in e, as means over directions: Nd +4.14, P +3.53 (principal values +3.13, +3.30 and +4.15), O1 −1.93 (principal values −2.60, −1.68 and −1.51), O2 −1.93 (principal values −2.86, −1.90 and −1.01), O3 −1.93 (principal values −2.79, −1.84 and −1.16), O4 −1.88 (principal values −2.71, −1.93 and −1.00).", "Static permittivity, with the ions free and the cell held: 11.7 along b, and from 12.2 to 15.1 in the plane of a and c, with a mean of 13.0. Of the 9.56 that the ions add to the mean, 1.69 comes from the vibration at 149 cm⁻¹ (kinetic energy 53% O, 35% Nd and 12% P), 1.46 from that at 186 cm⁻¹ (60% O and 35% Nd) and 1.12 from that at 158 cm⁻¹ (74% O and 17% Nd). The lowest vibration that adds 0.1 or more is at 86 cm⁻¹ (86% Nd and 11% O), and adds 0.14. The polar vibrations' mean frequency, weighted by what each adds and taken over inverse squares, is 159 cm⁻¹.", "Optical vibrations at Γ, without the longitudinal shift, run from 79 to 1036 cm⁻¹, and number 69. The lowest one's kinetic energy is 89% Nd, and the highest one's 58% O and 42% P. With the field that a long polar wave brings, the highest frequency in any direction is 1111 cm⁻¹."]}, "run_times": {"this_calculation": ["Our DFT code, revPBE DFPT Γ-point phonons, permittivity and Born charges with their ground state (24 atoms, 36 k-points): 2.9 min on 16 vCPUs (AMD EPYC)."]}}